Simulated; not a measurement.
{"formula": "ScMgGa2", "space_group": "Cmcm", "property": "relaxed structure and formation energy", "method": {"name": "r²SCAN", "program": "dft", "known_error": "On alloys and other crystals with few anions or none in our tests, it missed measured formation enthalpies by 0.05 eV per atom and volumes by 1.5% on average. Its competing phases and elements may have used any of our builds. Put on one zero, their energies agreed within 0.13 meV per atom in nine of ten, but about one magnetic run in fifty ended in another state."}, "notes": ["A learned potential took the relaxation's first steps, and DFT finished it. No distortion of lower symmetry was looked for, except any that an order of spins or orbitals brings, so the crystal may be unstable against one.", "The hull is built from a list of measured and predicted phases of these elements, in the same method. Most of those were relaxed by a learned potential and then loosely by DFT, which in a few left the potential's cell as it was.", "In our tests the cohesive energies of 22 transition metals missed by 0.4 eV per atom on average, and a compound carries its elements' errors in proportion.", "The states at the Fermi level are averaged over about 0.1 eV.", "The formation energy is relative to hcp Sc (ferromagnetic in r²SCAN, unlike the real metal; the moments lower that metal by about 40 meV per Sc atom), hcp Mg and α-Ga."], "values": {"formation_energy_eV_per_atom": -0.445, "energy_above_hull_meV_per_atom": 47, "cohesive_energy_eV_per_atom": 3.3, "band_gap_eV": 0.0, "states_at_fermi_level_per_eV_per_atom": 0.41, "unenhanced_sommerfeld_coefficient_mJ_per_K2_per_mol_of_atoms": 0.97, "density_g_per_cm3": 4.46, "volume_Å3_per_atom": 19.43, "magnetic_order": "none", "dimensions_of_bonding": 3, "is_polar": false, "nearest_neighbours_Å": {"Ga–Ga": 2.51, "Mg–Ga": 2.8, "Sc–Ga": 2.88}, "neighbours": {"Sc": "8 Ga (4 at 2.88 and 4 at 3.03 Å), 3 Mg (1 at 3.25 and 2 at 3.36 Å) and 2 Sc at 3.43 Å", "Mg": "6 Ga (4 at 2.80 and 2 at 2.83 Å) and 3 Sc (1 at 3.25 and 2 at 3.36 Å)", "Ga": "2 Ga at 2.51 and 2.53 Å (105° apart), 3 Mg (2 at 2.80 and 1 at 2.83 Å) and 4 Sc (2 at 2.88 and 2 at 3.03 Å)"}, "shortest_distances_of_other_pairs_Å": {"Mg–Mg": 3.86}, "lowest_mixture_of_other_formulas": [{"formula": "Sc3Ga5", "space_group": "Pnma", "share_of_atoms": 0.625, "formation_energy_eV_per_atom": -0.655, "structure_is_from": "the Materials Project"}, {"formula": "Mg5Ga2", "space_group": "Ibam", "share_of_atoms": 0.328, "formation_energy_eV_per_atom": -0.142, "structure_is_from": "the Materials Project"}, {"formula": "ScMgGa", "space_group": "P6_3/mmc", "share_of_atoms": 0.047, "formation_energy_eV_per_atom": -0.482, "structure_is_from": "OQMD"}], "energy_above_that_mixture_meV_per_atom": 34}, "structure": {"cell": {"a": 4.115, "b": 11.811, "c": 6.395}, "sites": [["Sc", "4c", 0, 0.052, 0.25], ["Mg", "4c", 0, 0.7769, 0.25], ["Ga", "8f", 0, 0.3976, 0.0522]], "relaxed_in": "r²SCAN", "before_relaxation": {"source": "a calculated one from the Alexandria database", "space_group": "Cmcm", "cell": {"a": 4.147, "b": 11.854, "c": 6.431}, "sites": [["Sc", "4c", 0, 0.0533, 0.25], ["Mg", "4c", 0, 0.7775, 0.25], ["Ga", "8f", 0, 0.3964, 0.0502]]}}, "notes_on_the_results": {"notes": ["The crystal lies 47 meV per atom above another structure of this formula, one from Alexandria in space group P4/mmm. That structure has a formation energy of −0.492 eV per atom and 17.9 Å³ per atom, and is listed with 4 atoms in its primitive cell. On its own mesh of k-points, that structure's gap is zero in r²SCAN.", "No lower state came from starting with parallel or opposed spins."]}, "run_times": {"relaxation_and_ground_state": ["The learned potential PET-MAD, first guess at the structure, which DFT may not use (8 atoms): 13 s on 4 vCPUs (AMD EPYC).", "r²SCAN single point, 6 runs (8 atoms): from 8 s (72 k-points, spin-polarised) to 15 s (192 k-points, spin-polarised, light settings) on 4 vCPUs (AMD EPYC), summing to 66 s.", "r²SCAN single point, 4 runs (16 atoms, 96 k-points, spin-polarised, light settings): 7 to 14 s each on 16 vCPUs (AMD EPYC), summing to 40 s.", "r²SCAN relaxation, 2 runs (8 atoms): 9 s (240 k-points, 5 steps) and 11 s (600 k-points, 4 steps) on 16 vCPUs (AMD EPYC).", "r²SCAN single point with band energies (8 atoms, 300 k-points, bands at 244 k-points): 6 s on 16 vCPUs (AMD EPYC).", "Together these used 23 vCPU-minutes."]}}